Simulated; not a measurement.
{"formula": "Sr3NiInO6", "space_group": "C2/c", "property": "electric field gradients and quadrupole couplings", "method": {"name": "r²SCAN+U (U = 2.4 eV on Ni)", "program": "our DFT code", "known_error": "In our tests on 74 crystals, none a known magnet or with a U, 83 quadrupole couplings lay typically 10% from the measured ones, but small ones can be far off, and in four salts with nearly degenerate d orbitals Fe's Mössbauer splittings were mostly 1.6 to 3 times too large."}, "notes": ["The gradients are for atoms at rest. Vzz is the tensor's principal value of largest size. A coupling is the size of eQVzz/h, for the isotope's tabulated quadrupole moment Q (Stone, IAEA, INDC(NDS)-0833, 2021). A site's number counts its element's sites in the structure's order.", "Spin–orbit coupling is left out, which can move the gradients at and beside In. In our tests it moved some heavy elements' by next to nothing, and Bi's in Bi₂Se₃ by over half.", "The gradient at Ni is less sure than the known error says. In our repeats of gradients over 0.3 × 10²¹ V/m² that passed our other checks, our DFT code's and VASP's sizes differed by over a quarter at 17 of 48 sites of Ni and 12 of 44 of Ir, against 4% of all others.", "The gradients are those of the magnetic state, whose order, uneven filling of the orbitals or slight distortion can give a site a gradient or an asymmetry that the structure's symmetry forbids. Where it makes a site's atoms differ, the largest is given. An NQR line leaves out the hyperfine field of that order, which would split it.", "The remaining notes are on the crystal's structure and ground state.", "In our tests on oxides, the gap in r²SCAN with a U missed measured ones by 0.5 eV on average, and was about as often too wide as too narrow.", "r²SCAN+U can choose the wrong magnetic order, or give one to a crystal that really has none."], "caution": "Some of these results are doubtful; see the notes after them.", "structure": {"cell": {"a": 9.063, "b": 9.616, "c": 6.85, "beta": 92.45}, "sites": [["Sr", "4e", 0, 0.1192, 0.25], ["Sr", "8f", 0.1865, 0.4333, 0.3794], ["Ni", "4c", 0.25, 0.25, 0], ["In", "4e", 0, 0.7446, 0.25], ["O", "8f", 0.0696, 0.3469, 0.0451], ["O", "8f", 0.1258, 0.0929, 0.9136], ["O", "8f", 0.2221, 0.3214, 0.7048]], "relaxed_in": "r²SCAN+U (U = 2.4 eV on Ni)", "starting_structure": "a calculated one from the Alexandria database"}, "values": {"sites": {"Sr1": {"Vzz_1e21_V_per_m2": -4.29, "asymmetry": 0.64, "isotope": "87Sr", "quadrupole_coupling_size_MHz": 31.6, "highest_NQR_line_MHz": 5.09}, "Sr2": {"Vzz_1e21_V_per_m2": 7.22, "asymmetry": 0.29, "isotope": "87Sr", "quadrupole_coupling_size_MHz": 53.3, "highest_NQR_line_MHz": 8.81}, "Ni": {"Vzz_1e21_V_per_m2": -6.38, "asymmetry": 0.25, "isotope": "61Ni", "quadrupole_coupling_size_MHz": 25.0, "highest_NQR_line_MHz": 12.6}, "In": {"Vzz_1e21_V_per_m2": -11.9, "asymmetry": 0.23, "Vzz_axis": "at 29° to its shortest bond (to O)", "isotope": "115In", "quadrupole_coupling_size_MHz": 222, "highest_NQR_line_MHz": 36.8}, "O1": {"Vzz_1e21_V_per_m2": 7.83, "asymmetry": 0.65, "isotope": "17O", "quadrupole_coupling_size_MHz": 4.84, "highest_NQR_line_MHz": 1.36}, "O2": {"Vzz_1e21_V_per_m2": 6.56, "asymmetry": 0.99, "isotope": "17O", "quadrupole_coupling_size_MHz": 4.06, "highest_NQR_line_MHz": 1.08}, "O3": {"Vzz_1e21_V_per_m2": 4.05, "asymmetry": 0.98, "isotope": "17O", "quadrupole_coupling_size_MHz": 2.51, "highest_NQR_line_MHz": 0.665}}}, "ground_state": {"method": "r²SCAN+U", "program": "our DFT code", "energy_above_hull_meV_per_atom": 0, "magnetic_order": "ferromagnetic", "kind_of_order_is_decided_in_this_method": false}, "notes_on_the_results": {"notes": ["By Löwdin's projections, In's p orbital along the axis of Vzz holds 0.45 electrons, and the two across it 0.41 each on average. These counts move charge from anions to cations, so they compare only between sites with like neighbours, and to about 0.03 electron. In our tests an imbalance of under 0.2 electron followed the gradient poorly.", "Where the asymmetry is near 1, Vzz's sign and axis say little.", "The remaining notes are on the crystal's structure and ground state.", "The magnetic order is undecided, since the lowest states are too close to rank with confidence.", "The gap depends on the order: in r²SCAN+U and on the same k-points, another state, with opposed spins and no net moment, has a gap that is 0.17 eV wider.", "The electrons with a U may settle in several states, and this is the lowest that a search found in this cell."]}, "run_times": {"this_property": ["Our DFT code, r²SCAN+U single point with electric field gradients (22 atoms, 128 k-points, spin-polarised): 40 s on 16 vCPUs (AMD EPYC).", "Our DFT code, r²SCAN+U single point (22 atoms, 128 k-points, spin-polarised): 53 s on 16 vCPUs (AMD EPYC).", "Together these used 25 vCPU-minutes."]}}